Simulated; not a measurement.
{"material": "amorphous SiO₂/largely crystalline HfO₂ with an oxide layer of 75% Sn and 25% Tm", "family": "dipole layers between amorphous silica and largely crystalline hafnia", "design": {"dopant": "Sn", "codopant": "Tm", "share": 25}, "added_cations_1e14_per_cm2": {"Sn": 5.44, "Tm": 1.81}, "method": "Learned potentials made this structure. NEP89 quenched the two films, and PET-MAD relaxed them, and then, with every mass set to 25 u, melted the middle of the stack at 5000 K, held it at 3200 K for 4.5 ps, cooled it to 1400 K in 9 ps and then to 100 K, and relaxed it. r²SCAN in our DFT code at 500 eV (PAW, Γ point, dipole correction) then relaxed it for up to 12 steps, towards 0.12 eV/Å. Atoms tagged 0 stayed where the potentials put them, and those tagged 2 moved as one body. The undoped stacks' and crystalline oxides' values were calculated beforehand in our DFT code, with the same PAW files. A threshold shift is the vacuum step of a blank, which is the same stack with a layer of HfO₂, less this stack's. The learned potential is poor for open 4f shells, so it melted Lu in place of Tm, and only the DFT relaxation tells the two apart. There Tm is trivalent, with its 4f electrons held in the core, so their levels are left out of the gap.", "check_against_measurements": "This method missed its check: for six elements, differences between mean shifts were 0.32 V off, where 0.25 was allowed and predicting no change gives 0.44. That supports a large change's direction, and not its size. The other quantities are unchecked. No measured shift was compared for Sn. No measured shift was compared for Tm.", "limits": "There is no silicon channel, gate metal or fixed charge, and the layer was put at the interface by hand. The potentials have no explicit long-range electrostatics. PET-MAD's energies favour large dipoles more than r²SCAN's do, so it probably exaggerates differences between layers. The slab's free faces can set its gap. The melt's height is fixed by an assumed volume for each oxide, which the added thickness mostly repeats.", "note": "This is one small glass. Its step scatters from glass to glass by 0.6 to 1.2 V, depending on the layer, so only the mean of many is a prediction. A state's shares are as our DFT code divides it among the atoms, and another division would give other shares.", "caution": "Some of these results are doubtful; see the notes after them.", "zero_of_the_shifts": "The blank only adds HfO₂ to HfO₂, which should shift nothing, yet its vacuum step lies 0.26 ± 0.05 V from that of the stack with no layer, for an unknown cause. So the zero of these shifts is unsure by about that much, and those from the blank were mostly more negative than the measured ones. This layer's mean shift is negative from the blank and positive from the stack with no layer, so the calculation doesn't show which way it moves a threshold.", "threshold_shift_of_all_cells_V": {"mean": -0.07, "standard_error": 0.075, "cells": 117, "mean_from_the_stack_with_no_layer": 0.19}, "r2SCAN": {"vacuum_step_hafnia_less_silica_eV": -0.495, "slab_gap_eV": 2.724, "highest_filled_state_shares": {"O": 0.96, "Si": 0.0, "Hf": 0.04, "Sn": 0.0, "Tm": 0.0}, "lowest_empty_state_shares": {"O": 0.57, "Si": 0.02, "Hf": 0.1, "Sn": 0.31, "Tm": 0.0}, "threshold_shift_V": -1.334, "largest_force_left_eV_per_angstrom": 0.078, "dopants": {"Sn": {"effective_coordination_number": 5.11, "oxygen_bond_angstrom": 2.029, "share_of_its_oxygens_on_Si": 0.23, "share_of_its_oxygens_on_Hf": 0.69}, "Tm": {"effective_coordination_number": 5.52, "oxygen_bond_angstrom": 2.189, "share_of_its_oxygens_on_Si": 0.45, "share_of_its_oxygens_on_Hf": 0.55}}, "Si_O_Si_bridges": 43, "oxygens_on_one_Si": 10, "O_O_bonds": 0}, "structure_from_the_learned_potentials": {"cell_angstrom": [10.5, 10.5, 29.0], "elements": "O O Si O O Si O O O O Si Si O Si O O Si Si Si O Si O O O Si Si O O O O Si Si O O O O Si O O O O O Si O Si Si O Si O O O O Si O O O O O O O O Si O Si Si Si O O Si O O O O O Hf O O O O O O Hf Hf Hf Hf O Hf Hf O O O O O O O Hf O Hf O O O O O O Hf O Hf Hf O O Hf O Hf O O O O O Hf Hf Hf O O Hf O O O Hf O O O Hf Hf O O Hf O O O O Hf Hf O O O Sn Tm Sn O O O O O Sn Sn O O O Tm O O O Sn O Sn O O", "tags": "10011100110111100111001010010100011010000001010000110001011001111111010121122121211112211111222221211221122211222122111111112222111221221211222211111111111111111111111", "positions_angstrom": [[1.11, 2.241, 11.153], [4.109, 6.675, 7.422], [1.584, 4.051, 7.945], [7.144, 0.192, 12.26], [7.167, 4.42, 10.856], [0.976, 3.866, 10.973], [2.352, 7.379, 5.669], [8.678, 5.124, 7.562], [3.273, 1.874, 9.995], [8.787, 3.026, 9.538], [1.629, 8.667, 6.39], [7.995, 7.592, 14.126], [5.432, 8.889, 11.557], [1.369, 8.669, 9.678], [6.374, 6.975, 17.55], [1.655, 8.47, 8.016], [7.398, 9.168, 8.478], [10.182, 8.388, 12.187], [7.292, 1.611, 13.019], [1.79, 4.983, 11.906], [3.836, 0.393, 6.247], [2.869, 3.189, 7.477], [9.953, 4.355, 11.295], [0.127, 3.354, 7.781], [2.028, 6.605, 11.735], [7.943, 5.652, 6.198], [7.91, 9.407, 5.378], [2.19, 7.376, 10.314], [6.96, 10.434, 7.558], [0.895, 7.349, 12.602], [5.672, 6.67, 7.842], [6.789, 10.482, 5.937], [5.194, 10.15, 5.697], [3.082, 0.707, 12.295], [10.388, 9.734, 13.073], [5.534, 3.272, 6.604], [6.402, 10.002, 10.992], [0.074, 8.82, 5.902], [6.182, 8.06, 8.538], [6.534, 6.389, 6.511], [7.602, 4.289, 5.326], [2.514, 9.981, 5.995], [3.943, 3.288, 6.248], [4.086, 4.368, 13.6], [9.007, 8.393, 6.104], [2.251, 1.058, 10.931], [3.984, 0.674, 7.853], [2.973, 6.073, 6.416], [8.116, 2.613, 7.229], [3.692, 1.853, 5.493], [5.83, 2.334, 12.901], [8.077, 6.209, 15.057], [9.042, 3.619, 8.077], [3.614, 4.779, 5.594], [7.008, 1.477, 5.293], [1.853, 10.164, 10.16], [8.846, 6.849, 5.551], [1.606, 4.309, 9.547], [8.354, 2.5, 12.17], [8.65, 8.45, 7.702], [5.913, 5.393, 8.81], [4.603, 1.467, 9.189], [5.903, 6.285, 13.037], [8.542, 3.587, 11.023], [4.684, 5.438, 12.516], [5.799, 4.299, 9.975], [2.049, 2.856, 13.675], [5.454, 2.884, 9.251], [7.038, 2.917, 6.063], [7.645, 9.555, 10.009], [1.665, 5.462, 7.167], [5.517, 0.475, 10.044], [0.528, 6.007, 23.701], [2.638, 3.47, 16.311], [2.582, 5.076, 17.745], [8.168, 7.748, 21.692], [5.448, 0.753, 21.887], [1.104, 1.1, 18.812], [8.213, 2.496, 23.646], [4.367, 9.64, 20.052], [0.523, 2.507, 23.706], [5.163, 7.776, 19.074], [0.038, 7.755, 19.232], [10.109, 6.65, 16.073], [4.489, 10.443, 16.178], [0.521, 9.51, 23.707], [6.921, 4.247, 23.273], [2.654, 7.909, 16.724], [9.762, 9.508, 19.962], [6.661, 9.17, 19.001], [0.956, 8.42, 15.78], [5.174, 6.062, 20.141], [8.168, 4.245, 21.688], [8.213, 9.493, 23.652], [5.448, 4.252, 21.883], [1.67, 7.758, 23.278], [0.198, 0.755, 21.89], [5.988, 0.559, 19.6], [2.918, 7.764, 21.691], [4.682, 1.089, 18.113], [4.436, 1.71, 15.169], [8.168, 0.744, 21.694], [5.448, 7.756, 21.885], [5.289, 4.854, 16.008], [7.112, 5.284, 16.69], [0.196, 7.757, 21.891], [4.332, 2.503, 22.173], [6.919, 7.748, 23.276], [0.477, 1.316, 15.262], [3.776, 8.885, 15.128], [1.668, 0.757, 23.281], [8.218, 5.992, 23.647], [9.584, 2.502, 22.175], [7.627, 1.121, 18.612], [5.772, 2.501, 23.701], [2.964, 9.509, 23.651], [9.271, 7.746, 17.772], [2.853, 6.039, 15.86], [9.584, 4.26, 18.873], [2.805, 10.445, 18.849], [4.824, 3.107, 16.643], [9.939, 5.948, 19.948], [5.45, 2.428, 20.229], [9.574, 0.857, 19.155], [2.919, 4.256, 21.687], [2.969, 6.008, 23.642], [2.966, 2.511, 23.649], [9.586, 6.002, 22.174], [4.137, 9.053, 17.658], [9.606, 2.376, 17.477], [2.574, 0.492, 16.879], [9.582, 9.504, 22.178], [6.917, 0.748, 23.278], [1.722, 8.82, 18.619], [5.775, 6.001, 23.697], [4.336, 6.004, 22.169], [1.051, 3.862, 18.305], [0.198, 4.252, 21.889], [6.844, 3.073, 16.622], [9.518, 2.602, 20.072], [1.673, 4.255, 23.276], [4.331, 9.505, 22.176], [5.771, 9.501, 23.704], [2.919, 0.762, 21.694], [9.074, 8.354, 15.159], [5.825, 4.265, 19.766], [7.552, 8.794, 17.026], [3.893, 2.237, 13.292], [7.439, 4.581, 18.717], [1.031, 6.529, 17.646], [9.189, 5.085, 17.05], [4.258, 4.008, 18.393], [6.467, 0.041, 16.343], [7.99, 1.469, 16.461], [10.384, 9.972, 15.071], [0.446, 5.409, 14.8], [9.217, 10.369, 16.86], [7.986, 1.382, 14.465], [4.938, 8.168, 13.367], [8.748, 7.677, 12.669], [10.424, 8.559, 10.544], [6.676, 8.401, 14.513], [2.186, 4.625, 14.486], [3.474, 6.656, 12.527], [1.142, 2.096, 16.966], [3.51, 6.761, 18.3], [4.653, 4.721, 11.066]]}, "structure_after_r2SCAN": {"cell_angstrom": [10.5, 10.5, 29.0], "elements": "O O Si O O Si O O O O Si Si O Si O O Si Si Si O Si O O O Si Si O O O O Si Si O O O O Si O O O O O Si O Si Si O Si O O O O Si O O O O O O O O Si O Si Si Si O O Si O O O O O Hf O O O O O O Hf Hf Hf Hf O Hf Hf O O O O O O O Hf O Hf O O O O O O Hf O Hf Hf O O Hf O Hf O O O O O Hf Hf Hf O O Hf O O O Hf O O O Hf Hf O O Hf O O O O Hf Hf O O O Sn Tm Sn O O O O O Sn Sn O O O Tm O O O Sn O Sn O O", "tags": "10011100110111100111001010010100011010000001010000110001011001111111010121122121211112211111222221211221122211222122111111112222111221221211222211111111111111111111111", "positions_angstrom": [[1.119, 2.212, 11.116], [4.109, 6.675, 7.422], [1.584, 4.051, 7.945], [7.122, 0.126, 12.277], [7.193, 4.39, 10.827], [0.996, 3.838, 10.965], [2.352, 7.379, 5.669], [8.678, 5.124, 7.562], [3.295, 1.864, 9.99], [8.811, 3.004, 9.524], [1.629, 8.667, 6.39], [8.085, 7.419, 14.02], [5.471, 8.81, 11.485], [1.398, 8.641, 9.66], [6.464, 6.825, 17.417], [1.655, 8.47, 8.016], [7.398, 9.168, 8.478], [10.202, 8.304, 12.1], [7.336, 1.572, 12.973], [1.829, 4.948, 11.888], [3.836, 0.393, 6.247], [2.869, 3.189, 7.477], [9.974, 4.334, 11.292], [0.127, 3.354, 7.781], [2.084, 6.567, 11.702], [7.943, 5.652, 6.198], [7.91, 9.407, 5.378], [2.252, 7.364, 10.295], [6.96, 10.434, 7.558], [0.946, 7.318, 12.551], [5.672, 6.67, 7.842], [6.789, 10.482, 5.937], [5.194, 10.15, 5.697], [3.122, 0.642, 12.246], [10.374, 9.66, 12.971], [5.534, 3.272, 6.604], [6.414, 9.969, 10.976], [0.074, 8.82, 5.902], [6.182, 8.06, 8.538], [6.534, 6.389, 6.511], [7.602, 4.289, 5.326], [2.514, 9.981, 5.995], [3.943, 3.288, 6.248], [4.151, 4.294, 13.55], [9.007, 8.393, 6.104], [2.264, 1.029, 10.91], [3.984, 0.674, 7.853], [2.973, 6.073, 6.416], [8.116, 2.613, 7.229], [3.692, 1.853, 5.493], [5.89, 2.325, 12.83], [8.15, 6.038, 14.938], [9.042, 3.619, 8.077], [3.614, 4.779, 5.594], [7.008, 1.477, 5.293], [1.848, 10.143, 10.144], [8.846, 6.849, 5.551], [1.616, 4.304, 9.543], [8.396, 2.422, 12.093], [8.65, 8.45, 7.702], [5.913, 5.393, 8.81], [4.622, 1.448, 9.187], [5.974, 6.186, 12.956], [8.569, 3.56, 11.005], [4.736, 5.357, 12.465], [5.827, 4.267, 9.944], [2.116, 2.775, 13.578], [5.493, 2.851, 9.217], [7.038, 2.917, 6.063], [7.673, 9.564, 10.0], [1.665, 5.462, 7.167], [5.522, 0.451, 10.046], [0.67, 5.863, 23.573], [2.722, 3.352, 16.209], [2.677, 4.952, 17.647], [8.31, 7.604, 21.564], [5.589, 0.609, 21.759], [1.196, 0.962, 18.716], [8.354, 2.352, 23.519], [4.501, 9.5, 19.934], [0.664, 2.363, 23.578], [5.276, 7.64, 18.939], [0.126, 7.62, 19.108], [10.193, 6.505, 15.986], [4.577, 10.331, 16.091], [0.662, 9.366, 23.58], [7.062, 4.104, 23.146], [2.738, 7.788, 16.636], [9.88, 9.367, 19.855], [6.761, 9.04, 18.811], [1.057, 8.308, 15.687], [5.311, 5.931, 20.011], [8.31, 4.102, 21.561], [8.354, 9.349, 23.525], [5.589, 4.109, 21.756], [1.812, 7.614, 23.15], [0.339, 0.611, 21.762], [6.113, 0.407, 19.482], [3.06, 7.62, 21.564], [4.829, 0.971, 17.999], [4.511, 1.594, 15.072], [8.31, 0.601, 21.566], [5.589, 7.612, 21.758], [5.343, 4.697, 15.98], [7.193, 5.124, 16.581], [0.337, 7.614, 21.764], [4.474, 2.36, 22.045], [7.06, 7.604, 23.149], [0.645, 1.153, 15.162], [3.854, 8.786, 15.041], [1.81, 0.614, 23.154], [8.359, 5.848, 23.519], [9.725, 2.358, 22.048], [7.748, 0.987, 18.507], [5.913, 2.357, 23.573], [3.105, 9.365, 23.524], [9.359, 7.627, 17.652], [2.953, 5.926, 15.768], [9.67, 4.126, 18.776], [2.903, 10.313, 18.777], [4.9, 2.936, 16.598], [10.057, 5.804, 19.823], [5.6, 2.284, 20.109], [9.686, 0.714, 19.067], [3.06, 4.112, 21.56], [3.11, 5.864, 23.514], [3.108, 2.367, 23.522], [9.727, 5.858, 22.047], [4.212, 8.944, 17.557], [9.707, 2.225, 17.36], [2.695, 0.422, 16.826], [9.723, 9.361, 22.051], [7.059, 0.604, 23.151], [1.817, 8.699, 18.511], [5.916, 5.858, 23.57], [4.477, 5.861, 22.042], [1.131, 3.731, 18.173], [0.339, 4.109, 21.762], [6.917, 2.926, 16.574], [9.649, 2.462, 19.956], [1.815, 4.111, 23.148], [4.473, 9.361, 22.049], [5.912, 9.357, 23.577], [3.06, 0.618, 21.567], [9.201, 8.166, 15.017], [5.912, 4.127, 19.647], [7.626, 8.627, 16.829], [3.96, 2.168, 13.225], [7.531, 4.451, 18.617], [1.132, 6.408, 17.541], [9.28, 4.945, 16.944], [4.311, 3.85, 18.34], [6.555, -0.077, 16.205], [8.072, 1.336, 16.383], [10.471, 9.84, 14.966], [0.533, 5.299, 14.697], [9.293, 10.215, 16.689], [8.057, 1.385, 14.399], [5.028, 8.082, 13.322], [8.786, 7.544, 12.542], [10.442, 8.474, 10.466], [6.795, 8.258, 14.467], [2.271, 4.52, 14.423], [3.535, 6.59, 12.486], [1.237, 1.965, 16.87], [3.61, 6.633, 18.201], [4.661, 4.64, 11.02]]}, "notes_on_the_results": {"known_limit": "Where our DFT code holds a lanthanide's 4f shell in the core, it uses pslibrary's PAW files with an added f projector. That projector was set by agreement with VASP, so a repeat in VASP isn't wholly independent. "}, "run_times": ["melt and quench of 2 cells with the learned potential PET-MAD, 64 runs (167 atoms): 2,134 to 5,450 s each on 4 vCPUs (AMD EPYC, Intel Xeon).", "r²SCAN relaxation in our DFT code, 127 runs (167 atoms): 148 to 1,973 s each on 16 vCPUs (AMD EPYC, Intel Xeon).", "HSE06 single point in our DFT code, 4 runs (167 atoms): 492 to 807 s each on 16 vCPUs (AMD EPYC)."]}